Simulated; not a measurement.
{"about": "The threshold displacement energy is the least kinetic energy that one atom of a crystal has to be given for a defect to be left behind. It decides which ions and electrons damage the crystal in plasma etching, ion implantation and electron microscopy, and it depends strongly on the direction of the kick.", "case": "N, bonded to 4 Ga, in GaN (wurtzite structure), kicked in one direction (random direction 3, along [0.19 0.81 −1 0.17], 14° from pointing at a bonded neighbour)", "series": ["Displacing N, bonded to 4 Ga, in GaN (wurtzite structure), as the kick's direction (indexed in hexagonal axes) changes", "Displacing an atom X, bonded to 4 A, in crystals AX of the wurtzite structure, with the kick's direction fixed (random direction 3, along [0.19 0.81 −1 0.17], 14° from pointing at a bonded neighbour), as the crystal changes"], "method": "Born–Oppenheimer molecular dynamics in r²SCAN, in VASP (plane waves to 400 eV, the PAW files Ga_d_GW, N_GW_new, the Γ point alone, no spin, and Gaussian smearing of 0.1 eV), in a cell of 192 atoms at the lattice constants of r²SCAN. One atom of the relaxed crystal is given the kick, and our own velocity Verlet integrator moves the atoms on VASP's forces. Friction on the half of the atoms that lie farthest from the kick stands in for the rest of the crystal. A trajectory ends once every atom is back on a site of its own element, though not necessarily its first one, or once the damage has stopped changing. What is left is then relaxed, and counts as damage if an atom is still out of place and the cell lies over 0.5 eV above the perfect one. The kick is raised in strides of 20%, or more while no atom gets far, and the first stride that leaves damage is halved. Where an atom first went over 1.8 bonds and came back, at under two thirds of the threshold, the kicks 9.5% on either side are tried too.", "limits": "The nuclei are classical and start at rest, with no thermal or zero-point motion, which would blur the threshold. The electrons stay in their lowest state without spin, so excited states and doping play no part. The cell as a whole is neutral, though a vacancy and an interstitial in it can take opposite charges. Damage counts as lasting if it's still there at the end, however small the barrier to its healing, so much of it may not survive at room temperature. A stronger kick doesn't always leave more damage, and a narrow window of damage can be missed between the kicks that were tried, or below them.", "tests_of_the_method": "The cell's size, the friction and the rules for ending a trajectory were tested without DFT, on 180 thresholds in eight classical models of Si, diamond, SiC, GaN, CdTe, quartz and MgO, against longer runs in cells of about 4,000 atoms with no friction, and with the damage relaxed in both. Of the thresholds for any damage, 60% were the same and 86% within 20%, but 8% differed by over a factor of 1.5, and those for a vacancy and an interstitial did about as well. In the same models a search in steps of 9.5% found a lower window of damage in a tenth of the cases, a median 30% lower. The PAW files' errors at short range are from two free atoms' energy in r²SCAN, in VASP at 400 eV, less that with all electrons, in PySCF. Of 24 relaxed vacancy–interstitial pairs that were drawn at random (in Al2O3, AlN, GaAs, Ge, MgO, Si3N4, SiC, SiGe, SiO2), and run for 0.5 ps at about 250 K, 24 lasted. ", "lab_check": "In tetrahedral semiconductors this method passed its check against measurements. It sets r²SCAN's least threshold for a vacancy and an interstitial, over 10 to 16 directions, against one study's least threshold for each atom, as measured by irradiation with electrons: Si in Si, 10.4 against 12.9 eV (−19%, Loferski and Rappaport, Phys. Rev. 111, 432 (1958)); Ge in Ge, 9.52 against 14.5 eV (−34%, Loferski and Rappaport, Phys. Rev. 111, 432 (1958)); C in diamond, 31.1 against 35 eV (−11%, Phys. Rev. B 14, 3690 (1976)); C in SiC (3C), 18 against 21 eV (−14%, Limoge, C. R. Physique 9, 370 (2008)); As in GaAs, 10.4 against 10 eV (+4%, Barry et al., IEEE Trans. Nucl. Sci. 37, 1726 (1990)); P in InP, 10.4 against 8 eV (+30%, Massarani and Bourgoin, Phys. Rev. B 34, 2470 (1986)); Ga in GaN, 23.7 against 19 eV (+25%, IEEE Trans. Nucl. Sci. (2002)). The median error is 19%, against a pass mark of 25%. Of the 13 pairs whose measured values differ by a factor of 1.5 or more, 11 are in the right order, against a mark of 80%, and the error in their log ratios is 32% of those ratios' size, against a mark of 50%. Our rule for an empty site was changed after InP's first results had been seen. That is 7 of the 14 atoms that were planned, and the rest were left out for their cost and their little use in chips. Indium in InP wasn't among them, as its two measurements disagree (3 to 4 eV, and 6.7), but our 10.4 eV is at least 55% over both, and with 6.7 the pairs' order would just miss its mark. Our damage may be among any element and has to last only a picosecond or less, whereas a measurement is put down to one element, and sees only defects that last far longer.", "crystal_in_r²SCAN": {"name": "GaN (wurtzite structure)", "axes_in_which_directions_are_indexed_Å": {"a": [3.188, 0.0, 0.0], "b": [-1.594, 2.761, 0.0], "c": [0.0, 0.0, 5.192]}, "volume_per_atom_Å³": 11.42, "masses_Da": {"Ga": 69.72, "N": 14.01}, "shortest_distance_between_the_supercell's_images_Å": 14.1, "the_struck_atom's_bonds_Å": {"Ga": [1.95, 1.95, 1.95, 1.96]}, "the_struck_atom's_Bader_charge": -1.6, "mean_Bader_charges": {"Ga": 1.6, "N": -1.6}}, "direction": {"name": "random direction 3, along [0.19 0.81 −1 0.17], 14° from pointing at a bonded neighbour", "unit_vector": [0.176, 0.969, 0.171], "atoms_near_its_line": [{"element": "Ga", "ahead_Å": 1.89, "aside_Å": 0.46}, {"element": "N", "ahead_Å": 2.96, "aside_Å": 1.19}, {"element": "Ga", "ahead_Å": 4.85, "aside_Å": 0.77}]}, "threshold_displacement_energy_in_r²SCAN": {"for_any_lasting_damage": {"eV": 19.7, "between_eV": [18.8, 20.6]}, "for_a_vacancy_and_an_interstitial": {"eV": 19.7, "between_eV": [18.8, 20.6]}, "about": "Each is the middle of the two kicks that it lies between. The second needs an empty site: one that is left over when as many sites as possible are each given an atom of their own, within 0.8 of their shortest bond, or 0.65 for an atom of another element that has a nearer site. The second is usually sought up to three times the first, or 153 eV. The first also counts switched bonds and swapped atoms, if they cost over 0.5 eV. Either counts damage among any of the crystal's elements, and not only the struck one."}, "kicks_tried_in_r²SCAN": [{"kick_eV": 11.9, "outcome": "no damage: the crystal healed", "farthest_move_of_the_struck_atom_Å": 1.13, "most_kinetic_energy_of_another_atom_eV": 3.7, "fs": 164, "steps": 77, "drift_in_energy_as_percent_of_the_kick": 1.3}, {"kick_eV": 14.3, "outcome": "no damage: the crystal healed", "farthest_move_of_the_struck_atom_Å": 1.2, "most_kinetic_energy_of_another_atom_eV": 4.5, "fs": 180, "steps": 90, "drift_in_energy_as_percent_of_the_kick": 1.2}, {"kick_eV": 17.2, "outcome": "no damage: the crystal healed", "farthest_move_of_the_struck_atom_Å": 1.56, "most_kinetic_energy_of_another_atom_eV": 5.6, "fs": 150, "steps": 84, "drift_in_energy_as_percent_of_the_kick": 0.7}, {"kick_eV": 18.8, "outcome": "no damage: the crystal healed", "farthest_move_of_the_struck_atom_Å": 1.88, "most_kinetic_energy_of_another_atom_eV": 6.1, "fs": 182, "steps": 95, "drift_in_energy_as_percent_of_the_kick": -0.9}, {"kick_eV": 20.6, "outcome": "damage (empty sites: 1 N; atoms between sites or sharing one: 1 Ga and 1 N)", "farthest_move_of_the_struck_atom_Å": 3.2, "most_kinetic_energy_of_another_atom_eV": 6.8, "stored_energy_eV": 6.48, "fs": 498, "steps": 170, "drift_in_energy_as_percent_of_the_kick": 0.6}], "course_of_the_weakest_damaging_kick_in_r²SCAN": {"kick_eV": 20.6, "columns": ["fs", "the struck atom's distance from its site, Å", "its kinetic energy, eV", "the cell's potential energy, eV"], "rows": [[2.67, 0.44, 17.39, 3.15], [4.02, 0.63, 11.86, 8.56], [5.44, 0.78, 4.8, 14.93], [8.08, 0.85, 4.98, 10.57], [11.95, 0.79, 10.67, 2.84], [17.55, 1.0, 7.36, 6.94], [26.71, 1.52, 2.82, 11.49], [39.01, 2.01, 1.87, 13.07], [57.66, 2.49, 0.53, 15.24], [88.88, 3.16, 0.42, 16.49], [130.99, 2.72, 0.54, 14.8], [197.0, 2.38, 0.07, 11.56], [291.63, 1.93, 0.29, 13.16], [438.37, 1.74, 0.25, 11.29]], "highest_potential_energy": {"eV": 17.38, "as_percent_of_the_kick": 84, "fs": 99.4, "the_struck_atom's_distance_from_its_site_Å": 3.2}, "most_kinetic_energy_of_another_atom": {"element": "Ga", "eV": 6.76, "fs": 11.0}, "closest_approaches_Å": {"Ga–Ga": 2.31, "Ga–N": 1.22, "N–N": 1.31}, "error_of_the_PAW_files_for_two_free_atoms_that_close_as_percent_of_the_kick": {"Ga–N": 2.2, "N–N": 0.2}}, "what_it_leaves_in_r²SCAN": {"kick_eV": 20.6, "the_struck_atom_ends": "sharing a site of Ga with an atom of Ga, 1.7 Å from its start", "empty_sites": [{"element": "N", "from_the_struck_atom's_site_Å": 0.0}], "atoms_out_of_place": 2, "those_atoms": [{"atom": "the struck N (number 2)", "moved_Å": 1.74, "nearest_site": "Ga", "from_that_site_Å": 1.33, "from_the_nearest_empty_site_or_its_periodic_image_Å": 1.74, "shares_that_site_with_number": 0, "neighbours_Å": [["N", 1.5], ["Ga", 1.78], ["Ga", 1.95]]}, {"atom": "another Ga (number 0)", "moved_Å": 0.59, "nearest_site": "Ga", "from_that_site_Å": 0.59, "from_the_nearest_empty_site_or_its_periodic_image_Å": 1.86, "shares_that_site_with_number": 2, "neighbours_Å": [["N", 1.78], ["N", 1.91], ["N", 1.92], ["Ga", 2.83], ["Ga", 2.83], ["Ga", 2.86], ["Ga", 2.86]]}], "atoms_that_took_a_like_atom's_site": 0, "stored_energy_eV": 6.48, "stored_as_percent_of_the_kick": 31}, "energies_by_method": {"about": "Single points in VASP, without spin, on the r²SCAN structures from the kick of 20.6 eV, each less the perfect cell's energy in the same method. They show how far the methods agree on the energies behind the threshold, and aren't thresholds themselves.", "potential_energy_of_its_highest_frame": {"r²SCAN": {"eV": 17.38}, "PBEsol": {"eV": 16.06, "percent_over_r²SCAN": -7.6}, "RPBE": {"eV": 16.54, "percent_over_r²SCAN": -4.9}, "HSE06": {"eV": 17.51, "percent_over_r²SCAN": 0.7}, "with_other_settings": {"r²SCAN on four k-points": {"eV": 17.48, "percent_over_r²SCAN": 0.5}}, "the_methods_agree_on_its_sign": true}, "energy_stored_in_the_relaxed_damage": {"r²SCAN": {"eV": 6.48}, "PBEsol": {"eV": 5.82, "percent_over_r²SCAN": -10.1}, "RPBE": {"eV": 5.99, "percent_over_r²SCAN": -7.5}, "HSE06": {"eV": 6.43, "percent_over_r²SCAN": -0.8}, "with_other_settings": {"r²SCAN on four k-points": {"eV": 6.55, "percent_over_r²SCAN": 1.1}}, "the_methods_agree_on_its_sign": true}, "spin": "In r²SCAN, a start from parallel moments on the atoms around the damage finds no lower state with spin."}, "projectiles_from_r²SCAN's_threshold_for_any_damage": {"about": "The least energy with which each could hand a free atom of this element 19.7 eV, in one head-on collision. These aren't a real ion's thresholds: it loses energy on its way in and pushes on several atoms at once, but in a compound can hand on more by way of another element's atom.", "ions_eV": {"H": 78.6, "He": 28.5, "B": 20.0, "F": 20.2, "Ar": 25.6, "As": 37.1, "Xe": 56.5}, "electron_keV": 113.0}, "doubts": ["Some of these results are doubtful; see the notes after them."], "structures": {"about": "Lengths are in Å, positions are Cartesian, and atoms are counted from 0.", "primitive_cell": {"symbols": ["Ga", "Ga", "N", "N"], "cell": [[3.1878, 0.0, 0.0], [-1.5939, 2.7608, 0.0], [0.0, 0.0, 5.1916]], "positions": [[0.0, 1.8405, 0.0001], [1.5939, 0.9203, 2.5959], [0.0, 1.8405, 1.956], [1.5939, 0.9203, 4.5518]]}, "struck_atom_of_the_primitive_cell": 2, "supercell_in_primitive_vectors": [[3, 3, -2], [-3, -3, -2], [1, 5, 0]], "struck_atom_of_the_supercell": {"number": 2, "starts_at": [-3.188, -3.681, -8.427]}, "supercell_after_the_kick_of_20.6_eV": {"symbols": ["Ga", "Ga", "N", "N", "Ga", "Ga", "N", "N", "Ga", "Ga", "N", "N", "Ga", "Ga", "N", "N", "Ga", "Ga", "N", "N", "Ga", "Ga", "N", "N", "Ga", "Ga", "N", "N", "Ga", "Ga", "N", "N", "Ga", "Ga", "N", "N", "Ga", "Ga", "N", "N", "Ga", "Ga", "N", "N", "Ga", "Ga", "N", "N", "Ga", "Ga", "N", "N", "Ga", "Ga", "N", "N", "Ga", "Ga", "N", "N", "Ga", "Ga", "N", "N", "Ga", "Ga", "N", "N", "Ga", "Ga", "N", "N", "Ga", "Ga", "N", "N", "Ga", "Ga", "N", "N", "Ga", "Ga", "N", "N", "Ga", "Ga", "N", "N", "Ga", "Ga", "N", "N", "Ga", "Ga", "N", "N", "Ga", "Ga", "N", "N", "Ga", "Ga", "N", "N", "Ga", "Ga", "N", "N", "Ga", "Ga", "N", "N", "Ga", "Ga", "N", "N", "Ga", "Ga", "N", "N", "Ga", "Ga", "N", "N", "Ga", "Ga", "N", "N", "Ga", "Ga", "N", "N", "Ga", "Ga", "N", "N", "Ga", "Ga", "N", "N", "Ga", "Ga", "N", "N", "Ga", "Ga", "N", "N", "Ga", "Ga", "N", "N", "Ga", "Ga", "N", "N", "Ga", "Ga", "N", "N", "Ga", "Ga", "N", "N", "Ga", "Ga", "N", "N", "Ga", "Ga", "N", "N", "Ga", "Ga", "N", "N", "Ga", "Ga", "N", "N", "Ga", "Ga", "N", "N", "Ga", "Ga", "N", "N", "Ga", "Ga", "N", "N"], "cell": [[4.7818, 8.2823, -10.3832], [-4.7818, -8.2823, -10.3832], [-4.7818, 13.8038, 0.0]], "positions": [[-3.67, -3.4, -10.2], [-1.46, -4.69, -7.97], [-2.2, -4.28, -9.73], [-1.61, -4.6, -5.97], [-4.87, -0.82, -10.39], [-3.28, -1.92, -7.82], [-4.84, -0.88, -8.43], [-3.2, -1.85, -5.86], [-6.41, 1.88, -10.38], [-4.8, 0.94, -7.79], [-6.4, 1.85, -8.43], [-4.78, 0.92, -5.83], [-7.98, 4.61, -10.38], [-6.37, 3.69, -7.79], [-7.98, 4.6, -8.42], [-6.37, 3.68, -5.83], [-1.59, -0.92, -15.57], [-0.01, -1.85, -12.97], [-1.6, -0.93, -13.61], [-0.01, -1.85, -11.02], [-1.62, -0.96, -10.38], [0.0, -1.86, -7.79], [-1.64, -0.99, -8.42], [0.0, -1.84, -5.83], [-1.6, -0.93, -5.2], [-0.01, -1.84, -2.61], [-1.6, -0.92, -3.25], [0.0, -1.84, -0.65], [-3.18, 1.84, -15.57], [-1.59, 0.91, -12.97], [-3.19, 1.83, -13.62], [-1.59, 0.89, -11.02], [-3.18, 1.82, -10.38], [-1.61, 0.88, -7.79], [-3.19, 1.81, -8.43], [-1.59, 0.91, -5.83], [-3.18, 1.83, -5.19], [-1.59, 0.92, -2.59], [-3.18, 1.84, -3.23], [-1.56, 0.94, -0.63], [-4.74, 4.56, -10.38], [-3.17, 3.64, -7.78], [-4.75, 4.55, -8.43], [-3.18, 3.67, -5.83], [-4.78, 4.59, -5.18], [-3.21, 3.68, -2.6], [-4.8, 4.61, -3.23], [-3.27, 3.68, -0.65], [-6.3, 7.22, -10.35], [-4.7, 6.37, -7.77], [-6.28, 7.21, -8.4], [-4.76, 6.43, -5.82], [0.01, 1.86, -15.59], [1.6, 0.92, -12.99], [0.0, 1.84, -13.63], [1.59, 0.92, -11.03], [0.0, 1.82, -10.38], [1.59, 0.92, -7.77], [-0.01, 1.82, -8.42], [1.6, 0.92, -5.82], [0.0, 1.83, -5.18], [1.59, 0.93, -2.58], [0.0, 1.85, -3.22], [1.6, 0.94, -0.63], [0.03, 1.9, 0.01], [1.62, 0.93, 2.6], [0.04, 1.91, 1.96], [1.6, 0.92, 4.55], [-1.59, 4.61, -15.59], [0.01, 3.68, -12.99], [-1.59, 4.6, -13.63], [0.01, 3.67, -11.03], [-1.57, 4.59, -10.39], [0.01, 3.66, -7.78], [-1.58, 4.58, -8.43], [0.01, 3.68, -5.82], [-1.59, 4.6, -5.2], [-0.04, 3.7, -2.6], [-1.62, 4.62, -3.24], [-0.16, 3.72, -0.66], [-3.19, 7.37, -15.58], [-1.59, 6.44, -12.98], [-3.18, 7.36, -13.62], [-1.56, 6.42, -11.03], [-3.15, 7.34, -10.38], [-1.56, 6.42, -7.8], [-3.15, 7.34, -8.43], [-1.58, 6.44, -5.84], [-3.18, 7.36, -5.19], [-1.62, 6.46, -2.6], [-3.2, 7.37, -3.24], [-1.65, 6.47, -0.64], [-4.79, 10.12, -15.55], [-3.17, 9.2, -12.98], [-4.79, 10.11, -13.58], [-3.09, 9.18, -11.03], [-4.63, 10.13, -10.35], [-3.09, 9.18, -7.77], [-4.62, 10.12, -8.41], [-3.17, 9.19, -5.82], [-4.79, 10.11, -5.24], [-3.2, 9.22, -2.61], [-4.8, 10.12, -3.27], [-3.21, 9.22, -0.65], [1.6, 4.6, -15.61], [3.18, 3.69, -12.99], [1.6, 4.6, -13.65], [3.18, 3.69, -11.03], [1.6, 4.61, -10.39], [3.18, 3.69, -7.78], [1.59, 4.6, -8.43], [3.19, 3.68, -5.82], [1.6, 4.6, -5.16], [3.17, 3.69, -2.5], [1.59, 4.6, -3.19], [3.42, 3.54, -0.5], [-0.01, 7.36, -15.58], [1.6, 6.44, -12.99], [0.0, 7.36, -13.63], [1.61, 6.44, -11.03], [0.02, 7.36, -10.38], [1.61, 6.45, -7.78], [0.02, 7.36, -8.43], [1.6, 6.44, -5.82], [0.0, 7.36, -5.2], [1.56, 6.46, -2.6], [-0.03, 7.37, -3.24], [1.49, 6.56, -0.66], [-1.59, 10.12, -15.57], [0.01, 9.2, -12.98], [-1.59, 10.12, -13.62], [0.04, 9.19, -11.03], [-1.54, 10.12, -10.39], [0.04, 9.2, -7.78], [-1.53, 10.12, -8.43], [0.01, 9.2, -5.83], [-1.59, 10.12, -5.19], [-0.01, 9.22, -2.61], [-1.61, 10.14, -3.24], [-0.03, 9.27, -0.65], [-3.18, 12.88, -15.57], [-1.6, 11.96, -12.98], [-3.2, 12.88, -13.62], [-1.62, 11.96, -11.02], [-3.2, 12.89, -10.38], [-1.6, 11.96, -7.79], [-3.2, 12.89, -8.42], [-1.6, 11.96, -5.83], [-3.19, 12.88, -5.18], [-1.6, 11.97, -2.59], [-3.19, 12.89, -3.23], [-1.6, 11.99, -0.64], [3.2, 7.37, -10.38], [4.78, 6.45, -7.78], [3.2, 7.38, -8.42], [4.78, 6.44, -5.82], [1.61, 10.12, -10.38], [3.22, 9.24, -7.79], [1.62, 10.13, -8.43], [3.2, 9.21, -5.83], [-0.05, 12.9, -10.38], [1.56, 11.97, -7.78], [-0.02, 12.9, -8.42], [1.59, 11.96, -5.83], [0.0, 12.88, -5.19], [1.61, 11.96, -2.6], [0.01, 12.87, -3.24], [1.63, 11.93, -0.65], [-1.59, 15.65, -15.62], [-0.02, 14.74, -12.99], [-1.6, 15.66, -13.65], [-0.03, 14.73, -11.03], [-1.62, 15.66, -10.38], [-0.03, 14.74, -7.77], [-1.61, 15.65, -8.42], [-0.01, 14.72, -5.82], [-1.6, 15.65, -5.16], [0.02, 14.71, -2.6], [-1.59, 15.66, -3.19], [0.07, 14.65, -0.65], [3.05, 12.91, -10.38], [4.8, 12.08, -7.83], [3.12, 12.91, -8.43], [4.78, 11.98, -5.86], [1.54, 15.67, -10.38], [3.14, 14.75, -7.79], [1.55, 15.67, -8.43], [3.18, 14.73, -5.84], [-0.02, 18.42, -10.38], [1.57, 17.5, -7.78], [-0.02, 18.41, -8.43], [1.59, 17.49, -5.82]]}}, "notes_on_the_results": {"doubts": ["At 20.6 eV an atom ends 0.89 bonds from its own site, close to where that site would count as empty or not, so the threshold for a vacancy may rest on our choice of that limit."]}, "run_times": ["r²SCAN relaxation of the crystal's own cell in VASP (4 atoms): 282 s on 16 vCPUs (AMD EPYC).", "r²SCAN relaxation in VASP (192 atoms): 1,568 s on 32 vCPUs (AMD EPYC).", "a leg of a r²SCAN trajectory in VASP, 11 runs (192 atoms): 1,253 to 7,391 s each on 32 vCPUs (AMD EPYC, Intel Xeon).", "r²SCAN relaxation after a trajectory, in VASP (192 atoms): 1,551 s on 32 vCPUs (AMD EPYC).", "single points in VASP (r²SCAN, PBEsol, RPBE), 3 runs (192 atoms): 431 to 825 s each on 32 vCPUs (AMD EPYC, Intel Xeon).", "single point in VASP (r²SCAN), 4 runs (192 atoms): 564 to 1,922 s each on 32 vCPUs (AMD EPYC).", "single points in VASP (r²SCAN, HSE06), 3 runs (192 atoms): 4,169 to 5,333 s each on 32 vCPUs (AMD EPYC).", "r²SCAN single point in VASP, with Bader's charges by critic2 (192 atoms): 369 s on 32 vCPUs (AMD EPYC)."]}